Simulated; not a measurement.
{"step": "CCHCHCHCO* → CHCHCHC* + CO*", "face": "Pt(111)", "about": "Part of a network of reactions for the thermal atomic layer deposition of Pt on itself. The slab was cut from the crystal at rev-vdW-DF2's lattice (a = 3.954 Å), and is 6.8 Å thick, with its lowest 50% of atoms held. In rev-vdW-DF2's tests of this slab with Cl, CO and an adatom, a finer k-mesh than the energies' moved an energy of adsorption by up to 0.02 eV (1.5%), a wider cell (where the site was the same) by 0.03 eV (1.7%), and more held layers by 0.04 eV (2.7%), where the percentages are of those energies' mean size.", "method": "Plane-wave PAW DFT in our DFT code. rev-vdW-DF2 made the structures and vibrations, from starts that learned potentials proposed, and r²SCAN+rVV10, optB88-vdW and RPBE are single points on those structures. optB88-vdW is close kin to rev-vdW-DF2, so their agreement shows little, and RPBE has no dispersion, so it binds large fragments too weakly. A star marks what is adsorbed. Each fragment is alone in its cell on a clean face, where a film that grows is crowded and rough. Energies are electronic, with no zero-point energy unless they say so. The slab is Pt76, with its lowest 38 atoms held, in a cell of 1.29 nm² by 25 Å, with a dipole correction. Its k-mesh is 2×2 shifted for structures and 3×3 shifted for energies, which are extrapolated from a Gaussian smearing of 0.2 eV. Each energy had a search for lower electronic states. rev-vdW-DF2's also tested for a magnet, and the other methods have spin only where it found one. Wavenumbers are with the slab held still, so by the reduced mass the stretch of a bond to one of its atoms is too low, by up to about half where that atom is much the lighter. Reactants and products are each at their lowest found, and apart, from runs that aren't among those timed here. Atoms count as bonded within 1.22 times the sum of their covalent radii plus 0.1 Å, and hollows of different stacking aren't told apart.", "search": "The learned potential PET-MAD began 18 scans and 40 guesses with the bonds half made, and refined the lowest, which it also tried at 24 other places. Another learned potential climbed from 32 copies of the lowest tops. DFT tried 3 of the lowest paths, and a lower one may exist. Moves between sites and conformers are taken to be faster than the step. One calculator jumped between all these structures, which is the likely cause of any warning on its trajectory's energy.", "known_errors": ["Against 15 barriers of small molecules on Ru, Rh, Ir and NiAl, derived from measurements (three are those of functionals that match molecular beams, one of them RPBE), the mean absolute error was 0.41 eV (46% of the mean size) in rev-vdW-DF2, 0.50 (55%) in r²SCAN+rVV10, 0.35 (39%) in optB88-vdW and 0.16 (18%) in RPBE. On average rev-vdW-DF2 put the 7 from the gas 0.56 eV (77%) too low, the 5 splittings on the surface 0.29 eV (31%) too low and the 3 recombinations 0.28 eV (22%) too high. In rev-vdW-DF2, 29 differences between them of over 0.2 eV (0.87 on average) were 58% off, and 86% had the right sign. So rev-vdW-DF2 missed our pass mark (0.2 eV and 25%, with differences under 50% off and 85% right in sign). RPBE met it. Trends between faces are barely tested. No measured case had a halogen, a precursor or a large ligand, or was on Mo or a silicide.", "A random 162 steps were searched again on PET-MAD alone, about three times as hard and from another seed. In rev-vdW-DF2 its top was over 0.1 eV lower (about 14% of a typical barrier) in 24, and that much higher in 11. Only 10 of the lower ones were converged saddles that lead to the products, and those were at most 0.5 eV lower.", "As a test of the program alone, VASP made r²SCAN+rVV10 single points on the same structures for 1099 steps of smaller fragments without spin. Its barriers differed from our DFT code's by a mean 0.004 eV (0.6% of their mean size), and by at most 0.03."], "outcome": "The top is a saddle that was converged on DFT's forces, with a negative curvature along its mode. DFT relaxations from its two sides gave the structures before and after it. Those could stop at 0.05 eV/Å, so either may be a shelf and no true minimum.", "top_above_the_reactants_eV": {"rev-vdW-DF2": 0.55, "r²SCAN+rVV10": 0.68, "optB88-vdW": 0.42, "RPBE": 0.33, "range": "0.35 eV, 71% of their mean size (0.26 eV without RPBE)"}, "reaction_energy_eV": {"rev-vdW-DF2": -0.48, "r²SCAN+rVV10": -0.53, "optB88-vdW": -0.52, "RPBE": -0.6, "range": "0.12 eV, 23% of their mean size (0.05 eV without RPBE)", "signs": "agree"}, "rates": {"about": "By transition-state theory, at kT/h over the highest in free energy of the top and the two sides, with no tunnelling, diffusion or count of equivalent paths. Where two fragments meet, a constant is per site, and is to be multiplied by both coverages. The adsorbate's atoms vibrate harmonically on a rigid slab, with imaginary modes and those under 50 cm⁻¹ raised to that, which understates the entropy of what is loosely bound.", "°C": [200, 300, 400], "forward": {"rev-vdW-DF2_zero_point_change_to_the_top_eV": -0.07, "rev-vdW-DF2_prefactor_over_the_top_at_300_°C_per_s": "4.1e+13", "log10_rate_constant_per_s": {"rev-vdW-DF2": [8.4, 9.4, 10.1], "r²SCAN+rVV10": [7.1, 8.3, 9.2], "optB88-vdW": [9.8, 10.6, 11.1], "RPBE": [10.8, 11.4, 11.8], "range": [3.7, 3.1, 2.6], "range_without_RPBE": [2.7, 2.3, 1.9]}}, "backward": {"rev-vdW-DF2_zero_point_change_to_the_top_eV": 0.0, "rev-vdW-DF2_prefactor_over_the_top_at_300_°C_per_s": "1.1e+13", "log10_rate_constant_per_s": {"rev-vdW-DF2": [2.1, 4.0, 5.4], "r²SCAN+rVV10": [0.2, 2.5, 4.1], "optB88-vdW": [3.0, 4.8, 6.0], "RPBE": [3.1, 4.9, 6.1], "range": [2.9, 2.4, 2.0], "range_without_RPBE": [2.8, 2.3, 1.9]}}}, "in_rev-vdW-DF2": {"apart": {"CCHCHCHCO*": "C to 3 Pt; C to 1 Pt (×4)", "CHCHCHC*": "C to 3 Pt; C to 1 Pt (×2)", "CO*": "C to 3 Pt"}, "along_the_path": {"before": {"eV_against_the_top_on_the_structures_mesh": -0.4, "parting_C6–C8_Å": 1.55, "bonded": "C to 3 Pt; C to 1 Pt (×2)"}, "top": {"eV_against_the_top_on_the_structures_mesh": 0.0, "parting_C6–C8_Å": 2.06, "bonded": "C to 3 Pt; C to 1 Pt (×2)"}, "after": {"eV_against_the_top_on_the_structures_mesh": -0.78, "parting_C6–C8_Å": 3.27, "bonded": "C to 3 Pt; C to 1 Pt (×3)"}}, "at_the_top": {"bonds_to_the_slab_Å": {"C1–Pt(s)": [2.01, 2.02, 2.02], "C6–Pt(s)": [2.0], "C8–Pt(s)": [1.94]}, "own_bonds_Å": {"C1–C2": 1.42, "C2–H3": 1.09, "C2–C4": 1.39, "C4–H5": 1.1, "C4–C6": 1.42, "C6–H7": 1.1, "C8–O9": 1.17}, "bader_charge_e": -0.2, "bader_charges_e": {"C1": -0.23, "C2": 0.0, "H3": 0.07, "C4": 0.02, "H5": 0.05, "C6": -0.1, "H7": 0.07, "C8": 1.0, "O9": -1.08}, "work_function_eV": {"clean": 5.95, "with_it": 5.41}, "d_band_centre_of_the_bonded_atoms_when_clean_eV": -2.18, "largest_move_of_a_slab_atom_Å": 0.2, "wavenumbers_cm-1": "454i 56 106 157 206 281 365 384 394 428 464 496 562 713 749 865 913 990 1134 1157 1213 1378 1409 1871 3011 3031 3052", "structure_Å": "C1 0.00 0.00 1.21; C2 -0.45 0.06 2.55; H3 0.32 0.14 3.34; C4 -1.78 0.06 2.94; H5 -1.97 0.11 4.02; C6 -2.96 0.06 2.14; H7 -3.89 -0.16 2.68; C8 -3.43 2.07 2.10; O9 -3.65 2.56 3.14; Pt(s) -0.53 -1.58 0.07; Pt(s) -0.83 1.37 -0.01; Pt(s) 1.74 0.17 0.19; Pt(s) -3.10 -0.40 0.19; Pt(s) -3.43 2.42 0.19"}}, "run_times": ["a search for a fragment's poses with the learned potential PET-MAD (85 atoms): 536 s on 16 vCPUs (Intel Xeon).", "a search for a step's saddles with the learned potential PET-MAD (85 atoms): 733 s on 16 vCPUs (AMD EPYC).", "rev-vdW-DF2 search for a saddle and its ends in our DFT code, with the learned potential PET-MAD choosing the steps (85 atoms): 1,048 s on 16 vCPUs (AMD EPYC).", "rev-vdW-DF2 relaxation of a slab in our DFT code (76 atoms): 85 s on 16 vCPUs (Intel Xeon).", "rev-vdW-DF2 single point on a slab in our DFT code, with a search for lower electronic states, 3 runs (76 to 85 atoms): 26 to 819 s each on 16 vCPUs (AMD EPYC, Intel Xeon).", "r²SCAN+rVV10 single point on a slab in our DFT code, with a search for lower electronic states, 2 runs (76 to 85 atoms): 201 to 283 s each on 16 vCPUs (AMD EPYC).", "optB88-vdW single point on a slab in our DFT code, with a search for lower electronic states, 2 runs (76 to 85 atoms): 106 to 202 s each on 16 vCPUs (AMD EPYC, Intel Xeon).", "RPBE single point on a slab in our DFT code, with a search for lower electronic states, 2 runs (76 to 85 atoms): 88 to 93 s each on 16 vCPUs (AMD EPYC, Intel Xeon).", "searches for saddles and their ends with a learned potential, and not DFT (85 atoms): 24 s on one shared H100.", "rev-vdW-DF2 force constants of an adsorbate by finite differences in our DFT code, 2 runs (85 atoms): 596 to 678 s each on 16 vCPUs (AMD EPYC)."]}